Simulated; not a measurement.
{"formula": "Cu3Sn", "space_group": "R-3m", "property": "Bader charges", "method": {"name": "r²SCAN, with Bader's analysis of the density", "program": "our DFT code", "known_error": "In our tests on over 100 crystals, our DFT code's and VASP's mean charges of an element differed by 0.01 e in the median, and by about 0.3 e at most, in perchlorates, where our DFT code's match a calculation with all the electrons."}, "notes": ["Sites are numbered by element in the order of the structure's list, and are given only where an element's atoms differ by 0.05 e or more.", "A Bader charge is not an oxidation state: in a salt it's usually smaller, and in an alloy it also counts how the atoms share the space.", "Our own script averages the atoms' charges, and gives any maximum of the density on a bond between two like atoms of a non-metal or metalloid to those atoms.", "Electrons between the atoms, as in an electride, count as an atom's unless the density has a maximum there.", "The values leave out spin–orbit coupling.", "The remaining notes are on the crystal's structure and ground state.", "r²SCAN puts grey tin, the reference for Sn, about 0.1 eV per atom too far below white tin, the metal (against the real difference in Mehl et al., arXiv:2010.07168). So a metal's formation energy can be about 0.1 eV too high for each Sn atom, as our fit to measured intermetallics also finds, with a wide scatter. That changes its energy above the hull only where elemental Sn is a competing phase."], "caution": "The crystal's structure or ground state is in some doubt; see the notes after the results.", "values": {"mean_charges_e": {"Cu": -0.11, "Sn": 0.34}, "charges_of_unlike_sites_e": {"Cu1": -0.12, "Cu2": -0.07, "Cu3": -0.13, "Sn1": 0.41, "Sn2": 0.3}, "mean_basin_volumes_Å3": {"Cu": 12.7, "Sn": 19.8}}, "structure": {"cell": {"a": 4.949, "c": 24.594}, "sites": [["Cu", "3a", 0, 0, 0], ["Cu", "6c", 0, 0, 0.1669], ["Cu", "18h", 0.1656, 0.8344, 0.7489], ["Sn", "3b", 0, 0, 0.5], ["Sn", "6c", 0, 0, 0.3612]], "relaxed_in": "r²SCAN", "starting_structure": "a calculated one from the Alexandria database"}, "ground_state": {"method": "r²SCAN", "program": "our DFT code", "energy_above_hull_meV_per_atom": 89, "magnetic_order": "none"}, "notes_on_the_results": {"notes": ["The remaining notes are on the crystal's structure and ground state.", "Another structure of this formula, one from the Materials Project in space group P6_3/mmc, lies 63 meV per atom below the crystal."]}, "run_times": {"this_property": ["Our DFT code, r²SCAN single point with Bader charges (12 atoms, 500 k-points): 33 s on 4 vCPUs (AMD EPYC)."]}}